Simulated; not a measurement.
{"formula": "CuU3O10", "space_group": "P-1", "property": "altermagnetism and spin splitting", "method": {"name": "r²SCAN+U (U = 3 eV on Cu)", "program": "dft", "known_error": "Its classing of a given order agreed with a second analysis for all 137 antiferromagnets in our tests, so it is as sure as the calculated order and structure."}, "notes": ["The values leave out spin–orbit coupling.", "The remaining notes are on the crystal's structure and ground state.", "In our tests on ten oxides and oxychlorides of divalent Cu, the gap in r²SCAN with a U missed measured ones by 0.4 eV on average, and was from 1.0 too narrow to 0.4 too wide.", "With spin–orbit coupling a gap in r²SCAN+U is usually too narrow, so it needn't be nearer the real one than the gap without.", "r²SCAN+U can choose the wrong magnetic order, or give one to a crystal that really has none."], "structure": {"cell": {"a": 5.609, "b": 5.625, "c": 7.596, "alpha": 70.97, "beta": 70, "gamma": 70.7}, "sites": [["Cu", "1a", 0, 0, 0], ["U", "1b", 0, 0, 0.5], ["U", "2i", 0.4553, 0.5437, 0.7699], ["O", "2i", 0.0832, 0.9265, 0.7479], ["O", "2i", 0.2392, 0.3293, 0.8616], ["O", "2i", 0.2911, 0.6875, 0.4681], ["O", "2i", 0.3136, 0.2356, 0.352], ["O", "2i", 0.3073, 0.7011, 0.0356]], "relaxed_in": "r²SCAN+U (U = 3 eV on Cu)", "starting_structure": "a calculated one from the Materials Project"}, "values": {"is_altermagnet": false, "largest_spin_moment_within_a_sphere_μB": 0.72}, "ground_state": {"method": "r²SCAN+U", "program": "dft", "energy_above_hull_meV_per_atom": 0, "magnetic_order": "antiferromagnetic"}, "notes_on_the_results": {"notes": ["In the calculated order, spins are parallel out to 5.61 Å, and opposed in all of the Cu–Cu pairs at 5.63 Å and in all at 6.50 Å. The real crystal's pattern can be another.", "It isn't an altermagnet, since a translation takes one spin's atoms to the other's, which makes the two spins' bands the same at every k-point. None of the orders that were searched is one."]}}